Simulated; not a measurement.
{"formula": "MgPd6Ga", "space_group": "Cmmm", "property": "relaxed structure and formation energy", "method": {"name": "r²SCAN", "program": "dft", "known_error": "On alloys and other crystals with few anions or none in our tests, it missed measured formation enthalpies by 0.05 eV per atom and volumes by 1.5% on average. Its competing phases and elements may have used any of our builds. Put on one zero, their energies agreed within 0.13 meV per atom in nine of ten, but about one magnetic run in fifty ended in another state."}, "notes": ["A learned potential took the relaxation's first steps, and DFT finished it. No distortion of lower symmetry was looked for, except any that an order of spins or orbitals brings, so the crystal may be unstable against one.", "The hull is built from a list of measured and predicted phases of these elements, in the same method. Most of those were relaxed by a learned potential and then loosely by DFT, which in a few left the potential's cell as it was.", "In our tests the cohesive energies of 22 transition metals missed by 0.4 eV per atom on average, and a compound carries its elements' errors in proportion.", "The states at the Fermi level are averaged over about 0.1 eV.", "A label such as Pd1 counts that element's sites, in the structure's order.", "The formation energy is relative to hcp Mg, fcc Pd (ferromagnetic in r²SCAN, unlike the real metal; the moments lower that metal by about 10 meV per Pd atom) and α-Ga.", "Our list of phases has no other structure of this formula, so none was compared."], "values": {"formation_energy_eV_per_atom": -0.463, "energy_above_hull_meV_per_atom": 29, "cohesive_energy_eV_per_atom": 4.11, "band_gap_eV": 0.0, "states_at_fermi_level_per_eV_per_atom": 0.56, "unenhanced_sommerfeld_coefficient_mJ_per_K2_per_mol_of_atoms": 1.33, "density_g_per_cm3": 10.16, "volume_Å3_per_atom": 14.96, "magnetic_order": "none", "dimensions_of_bonding": 3, "is_polar": false, "nearest_neighbours_Å": {"Pd–Ga": 2.53, "Mg–Pd": 2.7}, "neighbours": {"Mg": "12 Pd (4 at 2.70, 4 at 2.72 and 4 at 2.94 Å) [cuboctahedron]", "Pd1": "2 Ga at 2.72 Å, 2 Mg at 2.72 Å and 8 Pd (4 at 2.74 and 4 at 2.89 Å) [cuboctahedron]", "Pd2": "2 Ga at 2.53 Å, 9 Pd at 2.73 to 3.00 Å and 2 Mg at 2.94 Å", "Pd3": "2 Mg at 2.70 Å, 8 Pd (2 at 2.73, 4 at 2.74 and 2 at 2.76 Å) and 2 Ga at 3.07 Å [cuboctahedron]", "Ga": "12 Pd (4 at 2.53, 4 at 2.72 and 4 at 3.07 Å) [distorted cuboctahedron]"}, "shortest_distances_of_other_pairs_Å": {"Mg–Ga": 3.61}, "lowest_mixture_of_other_formulas": [{"formula": "MgPd5", "space_group": "Cmmm", "share_of_atoms": 0.434, "formation_energy_eV_per_atom": -0.334, "structure_is_from": "Alexandria"}, {"formula": "Pd13Ga5", "space_group": "C2/m", "share_of_atoms": 0.355, "formation_energy_eV_per_atom": -0.558, "structure_is_from": "the Materials Project"}, {"formula": "Mg2Pd5Ga", "space_group": "Pbam", "share_of_atoms": 0.21, "formation_energy_eV_per_atom": -0.704, "structure_is_from": "Alexandria"}], "energy_above_that_mixture_meV_per_atom": 29}, "structure": {"cell": {"a": 7.229, "b": 8.106, "c": 4.086}, "sites": [["Mg", "2a", 0, 0, 0], ["Pd", "4e", 0.25, 0.25, 0], ["Pd", "4h", 0.2927, 0, 0.5], ["Pd", "4j", 0, 0.218, 0.5], ["Ga", "2b", 0.5, 0, 0]], "relaxed_in": "r²SCAN", "before_relaxation": {"source": "a calculated one from the Alexandria database", "space_group": "Cmmm", "cell": {"a": 7.667, "b": 8.037, "c": 3.985}, "sites": [["Mg", "2a", 0, 0, 0], ["Pd", "4e", 0.25, 0.25, 0], ["Pd", "4h", 0.2673, 0, 0.5], ["Pd", "4j", 0, 0.2407, 0.5], ["Ga", "2b", 0.5, 0, 0]]}}, "notes_on_the_results": {"notes": ["No lower state came from starting with parallel spins."]}, "run_times": {"relaxation_and_ground_state": ["The learned potential PET-MAD, first guess at the structure, which DFT may not use (8 atoms): 13 s on 4 vCPUs (AMD EPYC).", "r²SCAN single point, 5 runs (8 atoms): from 7 s (288 k-points, light settings) to 21 s (800 k-points) on 4 vCPUs (AMD EPYC), summing to 60 s.", "r²SCAN relaxation, 2 runs (8 atoms): 8 s (300 k-points, 6 steps) and 15 s (800 k-points, 5 steps) on 16 vCPUs (AMD EPYC).", "r²SCAN single point with band energies (8 atoms, 360 k-points, bands at 283 k-points): 10 s on 16 vCPUs (AMD EPYC).", "Together these used 14 vCPU-minutes."]}}